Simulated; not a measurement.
{"formula": "C6H4N2S2", "space_group": "P2_12_12_1", "property": "Bader charges", "method": {"name": "r²SCAN+rVV10, with Bader's analysis of the density", "program": "our DFT code", "known_error": "In our tests on over 100 crystals, our DFT code's and VASP's mean charges of an element differed by 0.01 e in the median, and by about 0.3 e at most, in perchlorates, where our DFT code's match a calculation with all the electrons."}, "notes": ["Sites are numbered by element in the order of the structure's list, and are given only where an element's atoms differ by 0.05 e or more.", "A Bader charge is not an oxidation state: in a salt it's usually smaller, and in an alloy it also counts how the atoms share the space.", "Our own script averages the atoms' charges, and gives any maximum of the density on a bond between two like atoms of a non-metal or metalloid to those atoms.", "The remaining notes are on the crystal's structure and ground state.", "In a crystal of molecules, the gap in r²SCAN+rVV10 was typically 35 to 45% narrower than by G₀W₀ in our tests."], "values": {"mean_charges_e": {"C": 0.24, "H": 0.13, "N": -1.27, "S": 0.29}, "charges_of_unlike_sites_e": {"C1": 0.43, "C2": -0.29, "C3": 0.51, "C4": -0.21, "C5": 0.49, "C6": 0.48, "H1": 0.09, "H2": 0.13, "H3": 0.18, "H4": 0.13}, "mean_basin_volumes_Å3": {"C": 10.5, "H": 5.7, "N": 16.0, "S": 24.2}}, "structure": {"cell": {"a": 5.718, "b": 5.946, "c": 19.714}, "sites": [["C", "4a", 0.0438, 0.0655, 0.0538], ["C", "4a", 0.0335, 0.7847, 0.6958], ["C", "4a", 0.1462, 0.1531, 0.5559], ["C", "4a", 0.2225, 0.7326, 0.1032], ["C", "4a", 0.2194, 0.4644, 0.642], ["C", "4a", 0.2391, 0.2539, 0.214], ["H", "4a", -0.0275, 0.2023, 0.5398], ["H", "4a", 0.0824, 0.4168, 0.7874], ["H", "4a", 0.0707, 0.7022, 0.4616], ["H", "4a", 0.14, 0.1513, 0.2492], ["N", "4a", 0.1358, 0.4352, 0.1841], ["N", "4a", 0.2524, 0.0328, 0.0284], ["S", "4a", 0.0416, 0.3691, 0.387], ["S", "4a", 0.0556, 0.0879, 0.8618]], "relaxed_in": "r²SCAN+rVV10", "starting_structure": "a measured one from the Crystallography Open Database"}, "ground_state": {"method": "r²SCAN+rVV10", "program": "our DFT code", "energy_above_hull_meV_per_atom": 266, "magnetic_order": "none"}, "notes_on_the_results": {"notes": ["The remaining notes are on the crystal's structure and ground state.", "Its volume ends 7% smaller and its cell's c ends 6% shorter than in the measured structure from which it began. The calculation leaves out thermal and zero-point expansion."]}, "run_times": {"this_property": ["Our DFT code, r²SCAN+rVV10 single point with Bader charges (56 atoms, 80 k-points): 47 s on 16 vCPUs (Intel Xeon)."]}}